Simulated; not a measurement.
{"formula": "Mn5S6", "space_group": "C2/m", "property": "band gap", "method": {"name": "HSE06, without phonons or spin–orbit coupling", "program": "dft", "known_error": "In our tests HSE06 left no gap in two magnets that are measured to have one of about 1 eV or more."}, "notes": ["The calculation keeps the crystal's symmetry, so it could miss a gap that needs orbitals or charges to order, or atoms to pair.", "The remaining notes are on the crystal's structure and ground state.", "Without a U, r²SCAN can turn an insulating sulfide or selenide with moments into a metal, as r²SCAN did GaV₄S₈ in our tests, though most such metals had no gap in HSE06 either.", "r²SCAN can give a metal moments that are too large, or that the real one lacks, and can choose the wrong order.", "r²SCAN's large moments on Mn made several metals' volumes over 5% too large in our tests."], "caution": "The crystal's structure or ground state is in some doubt; see the notes after the results.", "structure": {"cell": {"a": 6.222, "b": 10.768, "c": 6.205, "beta": 109.96}, "sites": [["Mn", "2a", 0, 0, 0], ["Mn", "4g", 0, 0.3327, 0], ["Mn", "4h", 0, 0.1669, 0.5], ["S", "4i", 0.2418, 0, 0.7582], ["S", "8j", 0.2444, 0.1723, 0.2485]], "relaxed_in": "r²SCAN", "starting_structure": "a calculated one from the Alexandria database"}, "values": {"band_gap_eV": 0.0}, "ground_state": {"method": "r²SCAN", "program": "dft", "energy_above_hull_meV_per_atom": 31, "band_gap_eV": 0.0, "magnetic_order": "antiferromagnetic"}, "notes_on_the_results": {"notes": ["The remaining notes are on the crystal's structure and ground state.", "In its magnetic order, a distortion strains the crystal by up to 0.6% and shifts atoms by up to 0.02 Å, which is averaged out in the structure that is given."]}, "run_times": {"this_property": ["HSE06 single point with band energies, 2 runs (22 atoms, 60 k-points, bands at 12 k-points, spin-polarised): 79 to 86 s each on 32 vCPUs (AMD EPYC).", "PBEsol+U single point, 2 runs (22 atoms, 8 k-points, spin-polarised): 10 to 16 s each on 4 vCPUs (Intel Xeon).", "PBEsol+U search for the lowest filling of the orbitals (22 atoms, 8 k-points, spin-polarised, light settings): 67 s on 4 vCPUs (Intel Xeon).", "Together these used 94 vCPU-minutes."]}}